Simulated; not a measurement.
{"material": "amorphous In₅₄Al₂₅W₁₂Zn₉ oxide", "nominal_atomic_percent": {"Al": 9.49, "In": 20.49, "O": 62.05, "W": 4.55, "Zn": 3.42}, "how_its_cells_were_made": "The learned potential PET-MAD-S 1.6 cooled 6 melts of about 100 atoms (starting temperature 3000 to 3600 K) at 67 to 78 K/ps, with its pressure corrected to DFT's, to 45% of their starting temperature, and then to 300 K in a few ps. VASP, in r²SCAN+rVV10 without spin, then relaxed each glass's atoms and volume at 0 K. Springs kept the hot anions from pairing. So fast a quench leaves more disorder than a real glass has, and the composition may really crystallise or unmix.", "cell": "Number 4 of 6. One cell's values scatter about the glass's.", "atoms_in_the_cell": {"Al": 10, "In": 20, "O": 61, "W": 4, "Zn": 4}, "structure": {"method": "A learned potential's quench, last relaxed in r²SCAN+rVV10 by our DFT code.", "cubic_cell_side_angstrom": 10.947, "positions_angstrom": {"Al": [[2.57, 9.54, 0.56], [4.46, 3.65, 1.77], [9.99, 2.12, 4.66], [9.15, 10.48, 6.25], [8.81, 10.41, 8.89], [5.1, 7.82, 10.92], [4.39, 4.85, 10.13], [7.28, 10.08, 0.16], [5.25, 7.96, 3.13], [8.78, 4.98, 10.32]], "In": [[4.7, 0.4, 2.18], [8.21, 3.8, 2.01], [9.71, 7.19, 8.03], [7.81, 5.82, 5.1], [6.47, 2.12, 10.68], [7.91, 7.42, 2.0], [6.25, 2.81, 4.05], [0.79, 9.63, 8.53], [2.83, 1.81, 10.83], [10.93, 2.01, 1.7], [8.02, 0.11, 2.99], [6.42, 6.38, 8.13], [2.66, 9.27, 3.62], [10.48, 9.47, 0.83], [6.95, 8.77, 5.69], [2.54, 2.35, 4.02], [3.29, 5.52, 4.6], [5.83, 10.49, 8.47], [10.74, 6.02, 2.07], [10.18, 2.52, 9.0]], "O": [[0.09, 6.13, 6.63], [5.7, 4.29, 8.83], [10.2, 0.53, 8.96], [9.89, 9.35, 7.5], [8.09, 7.2, 6.62], [4.35, 10.38, 6.99], [1.18, 10.01, 10.5], [6.03, 0.71, 3.86], [6.13, 3.05, 1.89], [1.29, 6.03, 0.69], [4.13, 5.16, 0.99], [5.67, 8.25, 7.42], [4.54, 3.06, 10.78], [5.86, 7.36, 1.5], [4.24, 3.84, 3.71], [6.5, 0.55, 1.09], [8.86, 9.3, 10.3], [7.25, 4.56, 3.68], [10.32, 4.48, 9.62], [8.14, 3.36, 10.8], [4.99, 8.91, 4.91], [2.76, 5.07, 9.45], [8.43, 9.88, 4.76], [6.85, 7.41, 3.93], [5.19, 6.48, 9.81], [3.29, 2.03, 6.03], [3.28, 0.35, 3.92], [10.31, 3.92, 2.12], [6.62, 4.87, 6.6], [8.26, 2.98, 7.97], [3.31, 8.0, 0.09], [6.15, 2.32, 6.05], [0.42, 7.64, 9.13], [9.72, 6.0, 4.15], [7.67, 10.35, 7.35], [10.07, 3.73, 5.39], [9.76, 0.34, 1.62], [0.54, 1.87, 3.71], [2.42, 8.76, 5.57], [7.48, 0.35, 9.75], [0.96, 2.68, 7.7], [3.22, 2.32, 1.96], [4.37, 9.31, 2.35], [1.46, 10.88, 6.98], [9.94, 7.9, 2.02], [5.79, 1.77, 8.56], [8.64, 5.7, 1.0], [1.78, 4.16, 5.22], [5.92, 9.24, 10.24], [7.63, 9.44, 1.79], [3.59, 0.01, 0.42], [8.57, 2.09, 3.53], [3.14, 1.26, 8.85], [3.93, 6.6, 6.3], [3.69, 7.06, 3.3], [2.88, 8.44, 8.23], [9.86, 1.03, 5.95], [8.24, 6.17, 9.14], [0.9, 2.52, 10.82], [1.51, 9.32, 1.97], [1.22, 6.04, 3.77]], "W": [[0.16, 5.2, 5.13], [2.22, 1.48, 7.36], [6.54, 3.15, 7.59], [3.8, 8.38, 6.69]], "Zn": [[2.93, 6.55, 1.55], [1.16, 4.52, 10.41], [2.14, 6.91, 9.63], [4.75, 0.13, 5.24]]}}, "density": {"method": "The volume that VASP's r²SCAN+rVV10 gave after the learned potential's quench.", "known_error": "It was 4% from the measured density (root mean square) in 45 oxide glasses and dense films.", "g_per_cm3": 5.75}, "thermal_conductivity": {"method": "Calculated by the harmonic theory of Allen and Feldman, in r²SCAN+rVV10 without spin, by our plane-wave PAW DFT code. That relaxed the cell's atoms again at its volume, to 0.003 eV/Å, and found its force constants by perturbation theory, at 500 eV and Γ. They were interpolated to 4×4×4 wavevectors, with the long-ranged forces of the Born charges. A mode's diffusivity sums its couplings to the others by the heat flux, and we gave that sum's delta function a Gaussian's standard deviation of 1.1 meV, which is four spacings of the lower half of the modes. The modes have Bose–Einstein statistics, and the structure is frozen at every temperature. Anharmonicity, the long free paths of sound waves, any electrons' heat and a film's interfaces are left out.", "known_error": "It usually reads low, and it failed its check on films. For about 55 bulk oxide glasses at room temperature, it gave a median 0.8 of the measured value, and 0.65 to 1.1 for eight in ten. About a quarter of those were measured as diffusivities, which we multiplied by our own heat capacities. For 19 oxide and nitride films the median was 0.8 too, but that range was 0.5 to 1.6, and it predicted the changes between one laboratory's films no better than assuming none. In–Zn and In–Ga–Zn oxides read 0.45 to 0.75, and no oxide of Hf or Zr could be checked. Other temperatures are nearly unchecked, and the cold values can be much lower still, as Si₃N₄'s was at 100 K.", "at_300_k_w_per_m_k": 0.635, "along_x_y_and_z_at_300_k_w_per_m_k": [0.629, 0.618, 0.658], "by_temperature_w_per_m_k": {"100 K": 0.35, "150 K": 0.459, "200 K": 0.537, "250 K": 0.594, "300 K": 0.635, "400 K": 0.687, "500 K": 0.717, "600 K": 0.735}}, "dielectric_response": {"method": "Perturbation theory in r²SCAN+rVV10 by our DFT code, on a shifted 2×2×2 mesh, with the ions' part from the harmonic modes at Γ. One soft mode can dominate that part in a cell.", "known_error": "These weren't themselves checked against measurements. In 356 oxide cells both constants were a median 2% above those of a method in VASP, whose static constant erred by about 25% against measured oxides. That one was 1.6 to 1.8 times too high for five of nine films with much La or Zr, and only 0.4 to 0.6 of the four highest measured constants, those of Nb₂O₅, SrTa₂O₆, LaLuO₃ and a bismuth borate.", "electronic_dielectric_constant": 3.75, "static_dielectric_constant": 12.3, "mean_born_charges_e": {"Al": 2.79, "In": 3.26, "O": -2.0, "W": 5.07, "Zn": 2.16}}, "run_times": ["r²SCAN+rVV10 relaxation, perturbation theory with a field and Allen–Feldman sums in our DFT code (99 atoms): 511 s on 16 vCPUs (AMD EPYC)."]}